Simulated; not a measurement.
{"formula": "SrLa3Cu2O8", "space_group": "Amm2", "property": "electric field gradients and quadrupole couplings", "method": {"name": "r²SCAN", "program": "dft", "known_error": "In our tests on 74 crystals, none a known magnet or with a U, 83 quadrupole couplings lay typically 10% from the measured ones, but small ones can be far off, and in four salts with nearly degenerate d orbitals Fe's Mössbauer splittings were mostly 1.6 to 3 times too large."}, "notes": ["The gradients are for atoms at rest. Vzz is the tensor's principal value of largest size. A coupling is the size of eQVzz/h, for the isotope's tabulated quadrupole moment Q (Stone, IAEA, INDC(NDS)-0833, 2021). A site's number counts its element's sites in the structure's order.", "The gradients are those of the magnetic state, whose order, uneven filling of the orbitals or slight distortion can give a site a gradient or an asymmetry that the structure's symmetry forbids. Where it makes a site's atoms differ, the largest is given. An NQR line leaves out the hyperfine field of that order, which would split it.", "The remaining notes are on the crystal's structure and ground state.", "Without a U, r²SCAN can turn an insulating oxide or halide with moments into a metal.", "r²SCAN can give a metal moments that are too large, or that the real one lacks, and can choose the wrong order."], "caution": "Some of these results are doubtful; see the notes after them.", "values": {"sites": {"Sr": {"Vzz_1e21_V_per_m2": -2.32, "asymmetry": 0.1, "isotope": "87Sr", "quadrupole_coupling_size_MHz": 17.1, "highest_NQR_line_MHz": 2.85}, "La1": {"Vzz_1e21_V_per_m2": -10.2, "asymmetry": 0.22, "isotope": "139La", "quadrupole_coupling_size_MHz": 51.0, "highest_NQR_line_MHz": 10.9}, "La2": {"Vzz_1e21_V_per_m2": -16.9, "asymmetry": 0.03, "isotope": "139La", "quadrupole_coupling_size_MHz": 84.4, "highest_NQR_line_MHz": 18.1}, "La3": {"Vzz_1e21_V_per_m2": -17.9, "asymmetry": 0.13, "isotope": "139La", "quadrupole_coupling_size_MHz": 89.1, "highest_NQR_line_MHz": 19.1}, "Cu1": {"Vzz_1e21_V_per_m2": 3.39, "asymmetry": 0.12, "Vzz_axis": "along c (towards a neighbouring O)", "isotope": "63Cu", "quadrupole_coupling_size_MHz": 18.0, "highest_NQR_line_MHz": 9.03}, "Cu2": {"Vzz_1e21_V_per_m2": -13.4, "asymmetry": 0.01, "Vzz_axis": "along c", "isotope": "63Cu", "quadrupole_coupling_size_MHz": 71.1, "highest_NQR_line_MHz": 35.5}, "O1": {"Vzz_1e21_V_per_m2": 3.6, "asymmetry": 0.22, "isotope": "17O", "quadrupole_coupling_size_MHz": 2.23, "highest_NQR_line_MHz": 0.663}, "O2": {"Vzz_1e21_V_per_m2": 4.56, "asymmetry": 0.15, "isotope": "17O", "quadrupole_coupling_size_MHz": 2.82, "highest_NQR_line_MHz": 0.843}, "O3": {"Vzz_1e21_V_per_m2": -2.47, "asymmetry": 0.32, "isotope": "17O", "quadrupole_coupling_size_MHz": 1.53, "highest_NQR_line_MHz": 0.45}, "O4": {"Vzz_1e21_V_per_m2": -1.39, "asymmetry": 0.37, "isotope": "17O", "quadrupole_coupling_size_MHz": 0.862, "highest_NQR_line_MHz": 0.252}, "O5": {"Vzz_1e21_V_per_m2": 10.7, "asymmetry": 0.2, "isotope": "17O", "quadrupole_coupling_size_MHz": 6.65, "highest_NQR_line_MHz": 1.98}}}, "structure": {"cell": {"a": 5.373, "b": 5.372, "c": 12.912}, "sites": [["Sr", "2a", 0, 0, 0], ["La", "2a", 0, 0, 0.2788], ["La", "2b", 0.5, 0, 0.5034], ["La", "2b", 0.5, 0, 0.7813], ["Cu", "2a", 0, 0, 0.6409], ["Cu", "2b", 0.5, 0, 0.1379], ["O", "2a", 0, 0, 0.4686], ["O", "2a", 0, 0, 0.8039], ["O", "2b", 0.5, 0, 0.3259], ["O", "2b", 0.5, 0, 0.9579], ["O", "8f", 0.2539, 0.2527, 0.6441]], "relaxed_in": "r²SCAN", "starting_structure": "a calculated one from the Materials Project"}, "ground_state": {"method": "r²SCAN", "program": "dft", "energy_above_hull_meV_per_atom": 9, "magnetic_order": "ferrimagnetic", "kind_of_order_is_decided_in_this_method": false}, "notes_on_the_results": {"notes": ["At Cu1, a coarser mesh of k-points changes the gradient by 5%.", "By Löwdin's projections, Cu1's d orbitals hold 9.16 electrons, and dxy + dx²−y² − (dxz + dyz)/2 − dz² is −0.07, with z along the axis of Vzz; Cu2's d orbitals hold 9.26 electrons, and dxy + dx²−y² − (dxz + dyz)/2 − dz² is −0.55, with z along the axis of Vzz. These counts move charge from anions to cations, so they compare only between sites with like neighbours, and to about 0.03 electron. A positive imbalance makes Vzz more positive, but uneven p orbitals, which aren't counted, often outweigh it.", "At Sr, La1, La2, La3, O1, O2, O3, O4 and O5, a coarser mesh of k-points may change the gradient by up to a quarter, or by 0.04 × 10²¹ V/m² where it is small.", "The remaining notes are on the crystal's structure and ground state.", "The magnetic order is undecided, since the lowest states are too close to rank with confidence."]}, "run_times": {"this_property": ["r²SCAN single point with electric field gradients, 2 runs (14 atoms, spin-polarised): 54 s (480 k-points) and 1.9 min (1,050 k-points) on 16 vCPUs (AMD EPYC).", "r²SCAN single point (14 atoms, 480 k-points, spin-polarised): 83 s on 16 vCPUs (AMD EPYC).", "Together these used 67 vCPU-minutes."]}}